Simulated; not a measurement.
{"formula": "Rb2Na(O2)4", "space_group": "C2/m", "property": "lattice thermal conductivity", "of": {"temperature_K": 300}, "method": {"name": "harmonic phonons by finite displacements in r²SCAN", "program": "The DFT code for the forces and phonopy 4.13 for the interpolation, with our own scripts for the force constants and sums"}, "notes": ["The electrons are smeared by 0.15 eV, which weakens any anomaly that comes from the Fermi surface.", "The k-points can move a metal's low modes far: in our tests a denser mesh raised one by half in one metal, and made a large imaginary one real in another.", "The spectrum is that of this magnetic state, and weak moments that the real metal lacks could hide an instability.", "r²SCAN can invent an imaginary mode in a magnetic metal: in our test it gave a stable ferromagnet (hcp Co) a large one, in two programs.", "The remaining notes are on the crystal's structure and ground state.", "The crystal's structure is within 0.1 Å of space group Immm.", "r²SCAN can give a metal moments that are too large, or that the real one lacks, and can choose the wrong order."], "caution": "Some of these results are doubtful; see the notes after them.", "values": {"conductivity_W_per_m_K": null}, "structure": {"cell": {"a": 18.295, "b": 4.653, "c": 4.594, "beta": 104.62}, "sites": [["Rb", "4i", 0.3603, 0, 0.3579], ["Na", "2a", 0, 0, 0], ["O", "4i", 0.0376, 0, 0.5384], ["O", "4i", 0.4627, 0, 0.9582], ["O", "8j", 0.193, 0.1372, 0.2012]], "relaxed_in": "r²SCAN", "starting_structure": "a calculated one from the Alexandria database"}, "ground_state": {"method": "r²SCAN", "program": "dft", "energy_above_hull_meV_per_atom": 0, "magnetic_order": "ferromagnetic", "kind_of_order_is_decided_in_this_method": false}, "notes_on_the_results": {"notes": ["No conductivity was calculated, since the Boltzmann equation needs every phonon to be real.", "Harmonic force constants are symmetric, but those from this crystal's frozen waves depart from that by up to 1.4 eV/Å², where under 0.01 is usual. So the waves' forces are unsound, perhaps because the electrons didn't keep one state as the atoms moved, and they don't show whether the crystal would distort. None of the spectrum's numbers counts as a value.", "The imaginary modes weren't calculated again with more k-points, although too few can make one where the bands are steep.", "There are imaginary modes at 2 of the 6 wavevectors that were calculated. The lowest calculated mode is 200i cm⁻¹ at Γ. It has 83% of its kinetic energy on O and 17% on Rb, and moves the atoms mostly along c. O moves furthest.", "The remaining notes are on the crystal's structure and ground state.", "The crystal's relaxation moved far from the starting structure.", "The magnetic order is undecided, since the lowest states are too close to rank with confidence.", "The crystal's O₂ or O₃ groups have unpaired electrons, which r²SCAN spreads into a band. The superoxides of K, Rb and Cs are really insulators (Kováčik et al., 2012, arXiv:1206.1423), and this crystal may well be one too."], "on_the_method": {"known_error": "This calculation's forces are unsound, so the errors that the method had in our tests don't apply to it."}}, "run_times": {"this_property": ["r²SCAN single point, 92 runs (spin-polarised): from 37 s (11 atoms, 384 k-points) to 6.8 min (22 atoms, 192 k-points) on 16 vCPUs, summing to 5.1 h.", "phonopy, phonon spectrum and thermal properties from given force constants (11 atoms): 2 s on 4 vCPUs (Intel Xeon).", "phonopy, phonon density of states from given force constants (11 atoms): 2 s on 4 vCPUs (Intel Xeon).", "Together these used 82 vCPU-hours."]}}